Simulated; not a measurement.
{"material": "amorphous Al₀.₉Ta₀.₁O₁.₁₆N₀.₂₉ on monolayer WS₂", "family": "amorphous insulators on monolayer channels", "design": {"channel": "WS2", "host": "Al", "guest": "Ta", "share": 0.1, "nitrogen": 0.2}, "what": "one periodic stack of amorphous Al₀.₉Ta₀.₁O₁.₁₆N₀.₂₉ and monolayer WS₂, with two interfaces", "formula": "Al51Ta6W12H8N17O70S24", "method": "A stack is periodic, with one perfect trigonal prismatic sheet of 12 formula units between the two faces of a film of the insulator. The film was melted and quenched alone by the learned potential PET-MAD, with every mass set to 25 u, and four hydrogens on each face, which extra anions balance (two H₂O in an oxide). Restraints kept it within 21 Å, the anions apart, and each hydrogen on an anion near its face. That potential, with D3's dispersion, laid the sheet on the film and set the stack's height. Then r²SCAN+rVV10 relaxed its atoms for up to about eight steps at Γ, and r²SCAN at one other k-point lined up the sheet and the film's middle by the potentials at their atoms. The insulator's edges are medians over 6 cells of the glass alone, which PET-MAD quenched and r²SCAN relaxed. They are from PBE0 with 1/ε∞ of exact exchange, in one snapshot of PET-MAD's zero-point and 300 K vibrations. The sheet is cut from the 2H crystal, as r²SCAN+rVV10 relaxes that. Its edges are the free sheet's in HSE06, each moved as spin–orbit coupling moves r²SCAN's. The code is our DFT code, but for the crystal, the spin–orbit shifts and the glass's ε∞, which are VASP's.", "check_against_measurements": {"summary": "This method failed its check, against 20 barriers for holes by photoemission on MoS₂ and WS₂ of one or more layers. A change of insulator was 1.31 eV off (root mean square), where 0.5 was allowed and predicting no change gives 1.28. The values were 1.0 eV off, and the worst, one each of TiO₂ and ZnO, 2.5 eV. Three changes of channel on silica were 0.95 eV off, against 0.57. Six conduction edges by internal photoemission were from 0.4 eV too low to 1.4 eV too high. These figures are from before hydrogen was tethered to the anions in the melt. The channel's gap, which the barrier for electrons subtracts, is unchecked, as are the density, the permittivity and the bonds.", "properties": {}}, "caveats": ["The barriers rest on the dipoles of the film's faces, which the potential and the assumed amount of hydrogen set, and the standard errors leave that out. The potential feels no long-range field, and nothing keeps a film unpolarised. So a stack's barriers are for the film's middle, between faces whose own can differ by 2 eV. An insulator that is grown on a sheet may meet it quite differently, and its screening of the sheet's gap isn't included.", "A stack has a gap if r²SCAN gives it over 0.3 eV at its one k-point. The others are averaged in, and the mean is unsound if they are the majority.", "By our own rule, a cell is partly crystallised if its cations' strongest Bragg peak is over half a perfect crystal's. Glassy ones have 0.15 to 0.4 of it, and some lie between.", "The hybrid's gaps of these glasses can miss those of real films by about 2 eV either way. Silica's is 9.9 eV against a measured 8.9 (Afanas'ev and Stesmans, 2000).", "The quick quench leaves defects in some films, such as molecules of water, or silicon with under four anions."], "against_photoemission": "This very pair wasn't compared. In the check's Al₂O₃ on monolayer WS₂, the barrier for holes is 0.32 eV above one group's measured value. Nitrogen moves the valence edge, and this design may miss by another amount.", "this_stack": {"electron_barrier_ev": 1.175, "hole_barrier_ev": 2.587, "r2scan_gap_at_one_k_point_ev": 0.702}, "mean_of_all_stacks": {"electron_barrier_ev": 1.602, "hole_barrier_ev": 2.16, "percent_with_a_gap": 100.0}, "partly_crystallised": false, "strongest_bragg_peak_of_the_cations": 0.274, "closest_pair_across_without_hydrogen": {"atoms": "S–N", "angstrom": 3.0}, "hydrogens_on_no_anion": 0, "oxygens_with_two_or_more_hydrogens": 0, "quench_ps": 14.7, "structure_from_learned_potential": {"lattice_angstrom": [[10.97, 0.0, 0.0], [-5.485, 9.5, 0.0], [0.0, 0.0, 26.764]], "sites_fractional": [["W", 0.1851, 0.661, 0.0618], ["S", 0.8535, 0.3292, 0.0032], ["S", 0.8526, 0.3294, 0.1204], ["W", 0.3529, 0.9949, 0.0613], ["S", 0.0191, 0.661, 0.003], ["S", 0.0187, 0.6622, 0.1201], ["W", 0.1855, 0.1609, 0.0617], ["S", 0.8518, 0.8271, 0.0025], ["S", 0.8522, 0.8271, 0.1189], ["W", 0.3518, 0.4942, 0.0617], ["S", 0.0194, 0.1622, 0.0033], ["S", 0.0174, 0.1594, 0.1198], ["W", 0.5176, 0.8264, 0.0609], ["S", 0.1849, 0.494, 0.0036], ["S", 0.1853, 0.4943, 0.1205], ["W", 0.5195, 0.3282, 0.0616], ["S", 0.1857, 0.9952, 0.0033], ["S", 0.1858, 0.9946, 0.1197], ["W", 0.685, 0.6603, 0.061], ["S", 0.352, 0.3274, 0.0034], ["S", 0.3519, 0.3275, 0.12], ["W", 0.8517, 0.9939, 0.0607], ["S", 0.5182, 0.6597, 0.0026], ["S", 0.5194, 0.6613, 0.1197], ["W", 0.6866, 0.1626, 0.0611], ["S", 0.3511, 0.827, 0.0032], ["S", 0.3526, 0.8284, 0.1198], ["W", 0.852, 0.4953, 0.0616], ["S", 0.5201, 0.1624, 0.0034], ["S", 0.521, 0.1617, 0.1192], ["W", 0.0189, 0.8275, 0.0611], ["S", 0.6855, 0.494, 0.0028], ["S", 0.6852, 0.4953, 0.12], ["W", 0.0188, 0.3281, 0.0621], ["S", 0.6845, 0.9944, 0.0026], ["S", 0.684, 0.9945, 0.1182], ["O", 0.6672, 0.4227, 0.7077], ["Al", 0.5327, 0.4686, 0.7319], ["O", 0.2384, 0.152, 0.3119], ["Al", 0.7093, 0.755, 0.6779], ["O", 0.0942, 0.0726, 0.2329], ["O", 0.2553, 0.5955, 0.4784], ["O", 0.6011, 0.749, 0.8276], ["O", 0.5614, 0.3022, 0.313], ["Al", 0.8683, 0.7796, 0.5985], ["O", 0.9593, 0.7896, 0.4712], ["O", 0.7602, 0.1642, 0.4882], ["N", 0.7683, 0.9151, 0.2195], ["Al", 0.9349, 0.0757, 0.2363], ["Al", 0.008, 0.3418, 0.3711], ["Al", 0.4673, 0.2145, 0.4826], ["O", 0.0164, 0.1797, 0.4779], ["Al", 0.7881, 0.9783, 0.3547], ["Al", 0.2704, 0.9001, 0.3567], ["N", 0.7079, 0.8436, 0.6165], ["O", 0.4042, 0.6448, 0.2933], ["O", 0.4817, 0.3773, 0.5019], ["O", 0.0864, 0.1204, 0.7595], ["N", 0.8962, 0.4609, 0.7902], ["O", 0.2314, 0.0408, 0.6915], ["N", 0.835, 0.9298, 0.7033], ["Al", 0.2919, 0.6438, 0.6386], ["Al", 0.5907, 0.9262, 0.6192], ["Al", 0.3414, 0.9671, 0.6691], ["O", 0.4151, 0.4208, 0.3374], ["O", 0.6811, 0.2056, 0.7318], ["O", 0.5762, 0.8923, 0.7396], ["N", 0.4176, 0.8341, 0.6442], ["O", 0.2139, 0.656, 0.5792], ["Al", 0.8012, 0.8015, 0.4636], ["O", 0.4171, 0.2602, 0.4134], ["O", 0.3274, 0.7864, 0.336], ["Al", 0.2691, 0.2173, 0.2444], ["Al", 0.2622, 0.1355, 0.753], ["O", 0.2954, 0.3845, 0.2419], ["O", 0.1232, 0.8652, 0.3196], ["O", 0.7844, 0.0323, 0.7915], ["O", 0.262, 0.6229, 0.7024], ["O", 0.4149, 0.0687, 0.3551], ["O", 0.6067, 0.5963, 0.2529], ["O", 0.8921, 0.142, 0.5801], ["O", 0.5572, 0.622, 0.7041], ["N", 0.0847, 0.5966, 0.2674], ["O", 0.1779, 0.4717, 0.3496], ["Al", 0.1717, 0.7922, 0.5716], ["Al", 0.1625, 0.0796, 0.6388], ["O", 0.5902, 0.9351, 0.5526], ["Al", 0.4791, 0.6981, 0.4581], ["O", 0.5163, 0.0989, 0.4503], ["N", 0.9045, 0.3489, 0.3204], ["Al", 0.4951, 0.7866, 0.3428], ["Al", 0.5686, 0.1006, 0.3885], ["Al", 0.7339, 0.0696, 0.7297], ["Ta", 0.7079, 0.3679, 0.7785], ["O", 0.2591, 0.9537, 0.6048], ["O", 0.324, 0.5161, 0.6097], ["O", 0.8765, 0.8237, 0.8009], ["O", 0.8652, 0.5933, 0.3381], ["Al", 0.5712, 0.2281, 0.2503], ["Al", 0.8831, 0.6394, 0.5176], ["Al", 0.0915, 0.2608, 0.7218], ["Ta", 0.0691, 0.5462, 0.7518], ["Al", 0.3292, 0.4775, 0.3775], ["O", 0.6133, 0.2486, 0.8312], ["O", 0.9345, 0.1578, 0.3762], ["O", 0.7184, 0.2865, 0.3944], ["Al", 0.6627, 0.2291, 0.6654], ["N", 0.408, 0.1901, 0.2233], ["Al", 0.4154, 0.7907, 0.7113], ["Al", 0.6609, 0.8085, 0.5509], ["Ta", 0.9409, 0.3984, 0.251], ["O", 0.6189, 0.975, 0.3681], ["O", 0.8078, 0.6742, 0.6525], ["Al", 0.5711, 0.0373, 0.5042], ["Al", 0.2816, 0.7714, 0.4644], ["O", 0.9226, 0.778, 0.2605], ["N", 0.7637, 0.3875, 0.2518], ["Al", 0.4079, 0.1357, 0.5889], ["Al", 0.3998, 0.2373, 0.3475], ["O", 0.4677, 0.852, 0.4672], ["N", 0.5973, 0.0777, 0.258], ["Al", 0.0814, 0.9926, 0.2943], ["O", 0.3386, 0.8932, 0.7265], ["O", 0.1216, 0.0494, 0.4182], ["O", 0.4695, 0.9386, 0.8243], ["O", 0.7001, 0.0783, 0.655], ["O", 0.2391, 0.3609, 0.4294], ["Al", 0.8181, 0.5202, 0.6651], ["Ta", 0.894, 0.0689, 0.6467], ["Al", 0.9798, 0.0771, 0.4233], ["O", 0.7566, 0.6298, 0.8824], ["Al", 0.9067, 0.9804, 0.767], ["Al", 0.3014, 0.8869, 0.7899], ["N", 0.5405, 0.1745, 0.5408], ["O", 0.9508, 0.2395, 0.2297], ["Al", 0.8667, 0.105, 0.5186], ["O", 0.9945, 0.9603, 0.6127], ["Al", 0.2332, 0.618, 0.3048], ["O", 0.6405, 0.5132, 0.7894], ["N", 0.8108, 0.4512, 0.5026], ["Al", 0.2608, 0.2125, 0.4441], ["O", 0.4833, 0.6491, 0.5258], ["O", 0.1791, 0.706, 0.7918], ["O", 0.4311, 0.6578, 0.3944], ["Al", 0.4323, 0.5039, 0.2768], ["Al", 0.8162, 0.3314, 0.4565], ["O", 0.2987, 0.2121, 0.5957], ["O", 0.2101, 0.8349, 0.5085], ["Al", 0.0017, 0.6953, 0.2931], ["O", 0.6664, 0.8069, 0.3254], ["Al", 0.4542, 0.0947, 0.8437], ["O", 0.2745, 0.1019, 0.4902], ["N", 0.4075, 0.0679, 0.91], ["O", 0.484, 0.1321, 0.6473], ["N", 0.7457, 0.6824, 0.5397], ["O", 0.9098, 0.1918, 0.7054], ["Ta", 0.7605, 0.3999, 0.329], ["Al", 0.1269, 0.3803, 0.4745], ["Al", 0.6022, 0.8952, 0.8066], ["Al", 0.7136, 0.3363, 0.5572], ["O", 0.8341, 0.9122, 0.4096], ["O", 0.1169, 0.4049, 0.7561], ["O", 0.994, 0.3886, 0.4348], ["Al", 0.7023, 0.6704, 0.8277], ["N", 0.304, 0.0501, 0.8021], ["O", 0.3701, 0.3155, 0.7373], ["N", 0.7566, 0.3738, 0.6207], ["Ta", 0.7491, 0.7756, 0.266], ["Al", 0.2953, 0.569, 0.5468], ["Al", 0.226, 0.3291, 0.601], ["O", 0.2159, 0.843, 0.4184], ["O", 0.9142, 0.9942, 0.3026], ["Al", 0.5834, 0.5531, 0.5086], ["O", 0.9884, 0.7203, 0.572], ["N", 0.1108, 0.2176, 0.6532], ["O", 0.6244, 0.6623, 0.452], ["O", 0.7893, 0.9238, 0.5045], ["O", 0.1861, 0.3832, 0.537], ["Al", 0.1488, 0.925, 0.4632], ["O", 0.9835, 0.5678, 0.6923], ["H", 0.382, 0.1269, 0.1929], ["H", 0.5096, 0.985, 0.2494], ["H", 0.6778, 0.0758, 0.2402], ["H", 0.715, 0.9062, 0.1874], ["H", 0.3327, 0.0916, 0.92], ["H", 0.7807, 0.6904, 0.9108], ["H", 0.9567, 0.8172, 0.8119], ["H", 0.3757, 0.9702, 0.9236]]}, "structure_after_r2scan": {"lattice_angstrom": [[10.97, 0.0, 0.0], [-5.485, 9.5, 0.0], [0.0, 0.0, 26.764]], "sites_fractional": [["W", 0.234, 0.7082, 0.0633], ["S", 0.9016, 0.3761, 0.0049], ["S", 0.9016, 0.3764, 0.1229], ["W", 0.4021, 0.0422, 0.063], ["S", 0.0669, 0.7066, 0.0042], ["S", 0.0676, 0.7089, 0.122], ["W", 0.2341, 0.2085, 0.0631], ["S", 0.8999, 0.8738, 0.0037], ["S", 0.9014, 0.8741, 0.1209], ["W", 0.3998, 0.5408, 0.0629], ["S", 0.0676, 0.2091, 0.0045], ["S", 0.0671, 0.2068, 0.1217], ["W", 0.5666, 0.8746, 0.0625], ["S", 0.2331, 0.541, 0.0046], ["S", 0.2343, 0.5418, 0.1222], ["W", 0.5677, 0.3746, 0.0635], ["S", 0.234, 0.0416, 0.0049], ["S", 0.2322, 0.0394, 0.1207], ["W", 0.7334, 0.7076, 0.0628], ["S", 0.4011, 0.3746, 0.0043], ["S", 0.4007, 0.3751, 0.1217], ["W", 0.9008, 0.0411, 0.0625], ["S", 0.5665, 0.7075, 0.0041], ["S", 0.5661, 0.7073, 0.1212], ["W", 0.7344, 0.2099, 0.0631], ["S", 0.4003, 0.8752, 0.0042], ["S", 0.4011, 0.875, 0.1219], ["W", 0.9007, 0.5419, 0.0636], ["S", 0.5681, 0.2088, 0.0043], ["S", 0.5691, 0.209, 0.1219], ["W", 0.0665, 0.8733, 0.0625], ["S", 0.734, 0.5405, 0.0046], ["S", 0.7336, 0.5421, 0.1222], ["W", 0.0675, 0.3749, 0.0637], ["S", 0.7338, 0.0425, 0.0041], ["S", 0.734, 0.0427, 0.1204], ["O", 0.6568, 0.4104, 0.7067], ["Al", 0.5227, 0.4571, 0.7315], ["O", 0.2283, 0.14, 0.3118], ["Al", 0.6992, 0.7441, 0.6775], ["O", 0.0803, 0.0563, 0.234], ["O", 0.2439, 0.5841, 0.478], ["O", 0.5927, 0.7393, 0.8264], ["O", 0.5495, 0.2893, 0.312], ["Al", 0.8573, 0.7698, 0.598], ["O", 0.947, 0.778, 0.4709], ["O", 0.7487, 0.1525, 0.4875], ["N", 0.7536, 0.8972, 0.2192], ["Al", 0.92, 0.0577, 0.2371], ["Al", 0.9945, 0.3269, 0.3703], ["Al", 0.4554, 0.2036, 0.4824], ["O", 0.0037, 0.1666, 0.4769], ["Al", 0.7733, 0.9622, 0.3548], ["Al", 0.2582, 0.8877, 0.356], ["N", 0.6963, 0.8323, 0.6163], ["O", 0.3908, 0.6308, 0.2931], ["O", 0.4669, 0.366, 0.5007], ["O", 0.0756, 0.1107, 0.7594], ["N", 0.8862, 0.4508, 0.7893], ["O", 0.2194, 0.0299, 0.6916], ["N", 0.825, 0.9194, 0.7027], ["Al", 0.2796, 0.6334, 0.6385], ["Al", 0.5793, 0.9157, 0.619], ["Al", 0.33, 0.9576, 0.6689], ["O", 0.4021, 0.4078, 0.3368], ["O", 0.6691, 0.1946, 0.732], ["O", 0.5662, 0.8818, 0.7389], ["N", 0.4055, 0.8245, 0.6439], ["O", 0.2027, 0.6461, 0.5789], ["Al", 0.7877, 0.7877, 0.4635], ["O", 0.4045, 0.2477, 0.413], ["O", 0.3137, 0.7723, 0.3357], ["Al", 0.2553, 0.202, 0.2439], ["Al", 0.2514, 0.1246, 0.7534], ["O", 0.2779, 0.368, 0.2421], ["O", 0.1101, 0.8522, 0.3188], ["O", 0.7742, 0.0225, 0.7909], ["O", 0.2523, 0.6139, 0.7025], ["O", 0.4037, 0.0559, 0.3547], ["O", 0.5901, 0.5804, 0.252], ["O", 0.8818, 0.1298, 0.5795], ["O", 0.5484, 0.6104, 0.7037], ["N", 0.0718, 0.5813, 0.2666], ["O", 0.1647, 0.4576, 0.3489], ["Al", 0.1606, 0.7823, 0.5713], ["Al", 0.151, 0.0678, 0.6386], ["O", 0.5802, 0.9258, 0.5523], ["Al", 0.4648, 0.6849, 0.4583], ["O", 0.5042, 0.0876, 0.4504], ["N", 0.8905, 0.3331, 0.3195], ["Al", 0.4811, 0.7717, 0.3429], ["Al", 0.5558, 0.0864, 0.3888], ["Al", 0.7219, 0.0605, 0.7295], ["Ta", 0.6971, 0.3576, 0.7782], ["O", 0.2478, 0.9445, 0.6043], ["O", 0.3082, 0.503, 0.6097], ["O", 0.867, 0.8128, 0.7991], ["O", 0.8591, 0.5772, 0.339], ["Al", 0.5623, 0.2199, 0.249], ["Al", 0.8722, 0.6278, 0.5177], ["Al", 0.0804, 0.2503, 0.7218], ["Ta", 0.0589, 0.5365, 0.7516], ["Al", 0.3162, 0.4641, 0.3771], ["O", 0.606, 0.2393, 0.8311], ["O", 0.9209, 0.1428, 0.3753], ["O", 0.7063, 0.2722, 0.3942], ["Al", 0.6508, 0.2214, 0.6661], ["N", 0.398, 0.1805, 0.2223], ["Al", 0.404, 0.7823, 0.7112], ["Al", 0.6492, 0.7974, 0.5506], ["Ta", 0.9277, 0.3826, 0.2502], ["O", 0.6052, 0.9604, 0.3679], ["O", 0.7984, 0.6644, 0.6521], ["Al", 0.5593, 0.027, 0.5043], ["Al", 0.2696, 0.7603, 0.464], ["O", 0.9023, 0.7542, 0.2602], ["N", 0.7539, 0.3787, 0.2512], ["Al", 0.3967, 0.1266, 0.5889], ["Al", 0.3897, 0.2253, 0.3473], ["O", 0.4556, 0.8405, 0.4666], ["N", 0.5903, 0.0699, 0.2555], ["Al", 0.0705, 0.9823, 0.2961], ["O", 0.3297, 0.886, 0.7265], ["O", 0.1095, 0.0374, 0.4173], ["O", 0.4587, 0.9277, 0.8238], ["O", 0.6884, 0.0674, 0.6551], ["O", 0.2263, 0.348, 0.4288], ["Al", 0.8097, 0.5109, 0.6648], ["Ta", 0.8821, 0.0585, 0.6469], ["Al", 0.9664, 0.0628, 0.4226], ["O", 0.751, 0.6246, 0.881], ["Al", 0.8962, 0.9706, 0.7665], ["Al", 0.2903, 0.8782, 0.7899], ["N", 0.5296, 0.1644, 0.5408], ["O", 0.9328, 0.2194, 0.2294], ["Al", 0.854, 0.0923, 0.518], ["O", 0.9838, 0.9499, 0.6121], ["Al", 0.2201, 0.6041, 0.3043], ["O", 0.6314, 0.5035, 0.7887], ["N", 0.799, 0.4395, 0.5023], ["Al", 0.2483, 0.1997, 0.4439], ["O", 0.4698, 0.6372, 0.5262], ["O", 0.1663, 0.6968, 0.7914], ["O", 0.4173, 0.6438, 0.3944], ["Al", 0.4163, 0.489, 0.2761], ["Al", 0.8044, 0.3196, 0.4561], ["O", 0.2863, 0.2019, 0.5953], ["O", 0.1983, 0.8237, 0.508], ["Al", 0.9897, 0.6809, 0.2924], ["O", 0.6519, 0.7907, 0.3255], ["Al", 0.4461, 0.0857, 0.8437], ["O", 0.2623, 0.0892, 0.4896], ["N", 0.4081, 0.0703, 0.9108], ["O", 0.4728, 0.1229, 0.6473], ["N", 0.7339, 0.6714, 0.5393], ["O", 0.8986, 0.1811, 0.7054], ["Ta", 0.7488, 0.3854, 0.3289], ["Al", 0.114, 0.3675, 0.4739], ["Al", 0.5918, 0.8851, 0.8059], ["Al", 0.704, 0.3249, 0.5573], ["O", 0.8217, 0.8973, 0.409], ["O", 0.106, 0.3946, 0.7558], ["O", 0.9814, 0.3756, 0.4339], ["Al", 0.6948, 0.6618, 0.8259], ["N", 0.2936, 0.0405, 0.803], ["O", 0.3614, 0.3037, 0.7371], ["N", 0.7494, 0.3635, 0.6207], ["Ta", 0.7334, 0.7577, 0.2658], ["Al", 0.2812, 0.5565, 0.5468], ["Al", 0.2109, 0.316, 0.6005], ["O", 0.2036, 0.8316, 0.4178], ["O", 0.8998, 0.9753, 0.3029], ["Al", 0.5703, 0.5413, 0.5089], ["O", 0.9774, 0.7102, 0.5718], ["N", 0.099, 0.2059, 0.6535], ["O", 0.6103, 0.6501, 0.4522], ["O", 0.7763, 0.9115, 0.5037], ["O", 0.1721, 0.3706, 0.5364], ["Al", 0.136, 0.9128, 0.4627], ["O", 0.9757, 0.5596, 0.6917], ["H", 0.3738, 0.115, 0.1927], ["H", 0.5045, 0.9749, 0.248], ["H", 0.672, 0.0701, 0.2378], ["H", 0.6952, 0.891, 0.1889], ["H", 0.3882, 0.1481, 0.9209], ["H", 0.7768, 0.6909, 0.9078], ["H", 0.9477, 0.8076, 0.8106], ["H", 0.316, 0.9798, 0.9175]]}, "definitions": "The barrier for holes is the channel's valence edge less the insulator's, and that for electrons is the insulator's conduction edge less the channel's. By our own rule, the glass's valence edge passes over one filled level for every 20 anions, which in oxides usually puts it 0.2 to 0.7 eV under the highest, and with nitrogen can put it further. Its conduction edge passes over up to as many empty levels that are spread over fewer than ten atoms.", "run_times": ["r²SCAN and HSE06 on the channel in our DFT code, 2 runs (3 to 12 atoms): 22 to 28 s each on 16 vCPUs (AMD EPYC, Intel Xeon).", "melt, quench and vibrations of the glass with PET-MAD, 6 runs (123 atoms): 2,243 to 3,190 s each on 4 vCPUs (AMD EPYC).", "r²SCAN relaxation of the glass in our DFT code, 6 runs (123 atoms): 158 to 555 s each on 16 vCPUs (AMD EPYC).", "levels of the glass in our DFT code, once with HSE06 and twice with dielectric-dependent PBE0, 6 runs (123 atoms): 142 to 450 s each on 16 vCPUs (AMD EPYC, Intel Xeon).", "melt and quench of the film with PET-MAD, 16 runs (152 atoms): 901 to 2,633 s each on 4 vCPUs (AMD EPYC, Intel Xeon).", "relaxation of the sheet on the film with PET-MAD and D3, 16 runs (188 atoms): 543 to 1,011 s each on 4 vCPUs (AMD EPYC).", "r²SCAN+rVV10 relaxation of the stack in our DFT code, 16 runs (188 atoms): 51 to 199 s each on 16 vCPUs (AMD EPYC, Intel Xeon)."]}